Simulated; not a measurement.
{"series": "Core levels after adsorption of ethyl compounds, EtX, on amorphous Al₂O₃ with 7.2 F per nm²", "what_changes": "the head group X", "about": "These values are gathered from the members' own records, and the series may have further members that aren't given here. A pair of members is compared in the methods that have both. The methods disagree on it if two put it in opposite orders, each by more than any stated margin, and it's otherwise too close to tell if one is within that margin. Signs are counted likewise. A percentage is null where the mean size is within the margin. Agreement between methods doesn't show that they're right.", "quantities": [{"quantity": "shift of the named atom's line from the free molecule's, in eV", "methods_and_checks": ["Plane-wave PAW DFT in VASP 6.6.1, as the difference of total energies with and without a core hole, corrected on a surface for the hole's periodic images. Each functional takes the same structure, which r²SCAN+rVV10 in our DFT code relaxed, mostly from a learned potential's proposal. Each element's binding energies are tied to one measured line, so the functionals' agreement on their size shows little, and it's their changes between members that test them. The runs have a frozen core, and on our test molecules r²SCAN's 2p shifts of Al, Si, P and S were on average 6 to 7% larger than all-electron PySCF's, by up to 0.6 eV, and some metals' were off by as large a share or more. A small shift whose initial- and final-state parts nearly cancel can be off by a larger one. A member with unlike atoms of an element gives the sort that its note names. Unless the quantity names an element, that atom can be of another element from one member to the next, as the one that binds comes first. Outside metals each face has its own zero, its vacuum level, so a change of binding energy between faces includes that of their potentials, and spectra wouldn't show it as it stands. Members can differ in their site and coverage, and their own records have the known errors."], "members": [{"member": "EtOH", "note": "1s of O in EtOH, bonded to H and C, and to Al of the surface; counted from free EtOH's O bonded to H and C; its sort is unchecked against measurements", "r²SCAN": 2.31, "HSE06": 2.33, "PBEsol": 2.21}, {"member": "EtSH", "note": "2p3/2 of S in EtSH, bonded to H and C, and to Al of the surface; counted from free EtSH's S bonded to H and C; its sort is unchecked against measurements", "r²SCAN": 1.35, "HSE06": 1.39, "PBEsol": 1.26}], "agreement": {"margin": 0.1, "all methods": {"on_each_member's_sign": {"agree": 2, "disagree": 0}, "on_each_pair's_order": {"agree": 1, "disagree": 0}}, "HSE06 against r²SCAN": {"on_each_member's_sign": {"agree": 2, "disagree": 0}, "on_each_pair's_order": {"agree": 1, "disagree": 0}, "mean_difference": 0.03, "mean_absolute_difference_as_percent_of_the_mean_size": 1.6, "mean_absolute_difference_in_changes_between_members_as_percent_of_their_mean_size": 2.1}, "PBEsol against r²SCAN": {"on_each_member's_sign": {"agree": 2, "disagree": 0}, "on_each_pair's_order": {"agree": 1, "disagree": 0}, "mean_difference": -0.095, "mean_absolute_difference_as_percent_of_the_mean_size": 5.2, "mean_absolute_difference_in_changes_between_members_as_percent_of_their_mean_size": 1.0}}}, {"quantity": "C 1s binding energy from the clean face's vacuum level, in eV", "methods_and_checks": ["Plane-wave PAW DFT in VASP 6.6.1, as the difference of total energies with and without a core hole, corrected on a surface for the hole's periodic images. Each functional takes the same structure, which r²SCAN+rVV10 in our DFT code relaxed, mostly from a learned potential's proposal. Each element's binding energies are tied to one measured line, so the functionals' agreement on their size shows little, and it's their changes between members that test them. The runs have a frozen core, and on our test molecules r²SCAN's 2p shifts of Al, Si, P and S were on average 6 to 7% larger than all-electron PySCF's, by up to 0.6 eV, and some metals' were off by as large a share or more. A small shift whose initial- and final-state parts nearly cancel can be off by a larger one. A member with unlike atoms of an element gives the sort that its note names. Unless the quantity names an element, that atom can be of another element from one member to the next, as the one that binds comes first. Outside metals each face has its own zero, its vacuum level, so a change of binding energy between faces includes that of their potentials, and spectra wouldn't show it as it stands. Members can differ in their site and coverage, and their own records have the known errors."], "members": [{"member": "EtOH", "note": "1s of C in EtOH, bonded to 2 H, O and C; its sort is unchecked against measurements", "r²SCAN": 293.55, "HSE06": 293.63, "PBEsol": 293.46}, {"member": "EtSH", "note": "1s of C in EtSH, bonded to 2 H, C and S; its sort is unchecked against measurements", "r²SCAN": 292.22, "HSE06": 292.28, "PBEsol": 292.19}], "agreement": {"margin": 0.1, "all methods": {"on_each_member's_sign": {"agree": 2, "disagree": 0}, "on_each_pair's_order": {"agree": 1, "disagree": 0}}, "HSE06 against r²SCAN": {"on_each_member's_sign": {"agree": 2, "disagree": 0}, "on_each_pair's_order": {"agree": 1, "disagree": 0}, "mean_difference": 0.07, "mean_absolute_difference_as_percent_of_the_mean_size": 0.0, "mean_absolute_difference_in_changes_between_members_as_percent_of_their_mean_size": 1.5}, "PBEsol against r²SCAN": {"on_each_member's_sign": {"agree": 2, "disagree": 0}, "on_each_pair's_order": {"agree": 1, "disagree": 0}, "mean_difference": -0.06, "mean_absolute_difference_as_percent_of_the_mean_size": 0.0, "mean_absolute_difference_in_changes_between_members_as_percent_of_their_mean_size": 4.5}}}, {"quantity": "shift from the substrate's own line, of a surface atom that the species has changed, in eV", "methods_and_checks": ["Plane-wave PAW DFT in VASP 6.6.1, as the difference of total energies with and without a core hole, corrected on a surface for the hole's periodic images. Each functional takes the same structure, which r²SCAN+rVV10 in our DFT code relaxed, mostly from a learned potential's proposal. Each element's binding energies are tied to one measured line, so the functionals' agreement on their size shows little, and it's their changes between members that test them. The runs have a frozen core, and on our test molecules r²SCAN's 2p shifts of Al, Si, P and S were on average 6 to 7% larger than all-electron PySCF's, by up to 0.6 eV, and some metals' were off by as large a share or more. A small shift whose initial- and final-state parts nearly cancel can be off by a larger one. A member with unlike atoms of an element gives the sort that its note names. Unless the quantity names an element, that atom can be of another element from one member to the next, as the one that binds comes first. Outside metals each face has its own zero, its vacuum level, so a change of binding energy between faces includes that of their potentials, and spectra wouldn't show it as it stands. Members can differ in their site and coverage, and their own records have the known errors."], "members": [{"member": "EtOH", "note": "2p3/2 of surface Al bonded to F and 4 O, and to O of the species; its sort is unchecked against measurements", "r²SCAN": 0.71, "HSE06": 0.69, "PBEsol": 0.65}, {"member": "EtSH", "note": "2p3/2 of surface Al bonded to F and 4 O, and to S of the species; its sort is unchecked against measurements", "r²SCAN": 0.4, "HSE06": 0.39, "PBEsol": 0.34}], "agreement": {"margin": 0.1, "all methods": {"on_each_member's_sign": {"agree": 2, "disagree": 0}, "on_each_pair's_order": {"agree": 1, "disagree": 0}}, "HSE06 against r²SCAN": {"on_each_member's_sign": {"agree": 2, "disagree": 0}, "on_each_pair's_order": {"agree": 1, "disagree": 0}, "mean_difference": -0.015, "mean_absolute_difference_as_percent_of_the_mean_size": 2.7, "mean_absolute_difference_in_changes_between_members_as_percent_of_their_mean_size": 3.2}, "PBEsol against r²SCAN": {"on_each_member's_sign": {"agree": 2, "disagree": 0}, "on_each_pair's_order": {"agree": 1, "disagree": 0}, "mean_difference": -0.06, "mean_absolute_difference_as_percent_of_the_mean_size": 10.8, "mean_absolute_difference_in_changes_between_members_as_percent_of_their_mean_size": 0.0}}}]}